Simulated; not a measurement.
{"formula": "Y3Sb5O12", "space_group": "I-43m", "property": "Mössbauer parameters", "of": {"nucleus": "121Sb"}, "method": {"name": "r²SCAN", "program": "dft", "known_error": "In our tests its isomer shifts missed 16 measured ones by 0.5 mm/s on average, and its quadrupole couplings missed 83 measured ones of various elements, three of them Sb's, by 10% in the median."}, "notes": ["The parameters are for atoms at rest. Velocities are for the γ ray of 37.13 keV. The coupling is eQVzz, for the ground level's tabulated quadrupole moment Q of −543 mb (Stone, IAEA, INDC(NDS)-0833, 2021). A site's number counts its element's sites in the structure's order.", "The isomer shift is against InSb, from the density at the nucleus by a straight line that is fitted to the measured shifts of 16 sites. In our tests that line put InSb itself at +0.47 mm/s, and not at zero. How well it ranks similar crystals hasn't been tested.", "Spin–orbit coupling is left out, which can move the gradients at and beside Sb. In our tests it moved some heavy elements' by next to nothing, and Bi's in Bi₂Se₃ by over half.", "The remaining notes are on the crystal's structure and ground state.", "The gap in r²SCAN is typically 20 to 30% too narrow, by our tests."], "structure": {"cell": {"a": 10.788}, "sites": [["Y", "12d", 0.25, 0.5, 0], ["Sb", "8c", 0.2424, 0.2424, 0.2424], ["Sb", "12e", 0.2825, 0, 0], ["O", "24g", 0.0999, 0.0999, 0.3968], ["O", "24g", 0.1394, 0.1394, 0.6606]], "relaxed_in": "r²SCAN", "starting_structure": "a calculated one from the Materials Project"}, "values": {"sites": {"Sb1": {"isomer_shift_mm_per_s": -3.39, "quadrupole_coupling_mm_per_s": 14.59, "Vzz_1e21_V_per_m2": -33.3, "asymmetry": 0, "Vzz_axis": "along ⟨111⟩"}, "Sb2": {"isomer_shift_mm_per_s": -2.42, "quadrupole_coupling_mm_per_s": 17.11, "Vzz_1e21_V_per_m2": -39.0, "asymmetry": 0.53, "Vzz_axis": "along ⟨100⟩"}}, "mean_isomer_shift_mm_per_s": -2.81}, "ground_state": {"method": "r²SCAN", "program": "dft", "energy_above_hull_meV_per_atom": 0, "magnetic_order": "none"}, "notes_on_the_results": {"notes": ["By Löwdin's projections, Sb1's valence shell holds 1.65 s and 1.96 p electrons, of which the p orbital along the axis of Vzz holds 0.88 electrons, and the two across it 0.54 each on average; Sb2's valence shell holds 1.64 s and 2.00 p electrons, of which the p orbital along the axis of Vzz holds 0.92 electrons, and the two across it 0.54 each on average. These counts move charge from anions to cations, so they compare only between sites with like neighbours, and to about 0.03 electron. In our tests such counts followed large changes of a gradient, but not always those of about 10%. In a few test crystals an s electron was worth about −19 mm/s of shift, and a p electron +1."]}, "run_times": {"this_property": ["r²SCAN single point with electric field gradients (40 atoms, 4×4×4 k-mesh): 38 s on 4 vCPUs (AMD EPYC).", "r²SCAN single point (40 atoms, 4×4×4 k-mesh): 59 s on 4 vCPUs (AMD EPYC).", "Together these used 6.5 vCPU-minutes."]}}